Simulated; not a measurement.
{"series": "Ions by the loss of NHtBu from Si(NHtBu)X2, in the gas", "what_changes": "the ligand X", "about": "These values are gathered from the members' own records, and the series may have further members that aren't given here. A pair of members is compared in the methods that have both. The methods disagree on it if two put it in opposite orders, each by more than any stated margin, and it's otherwise too close to tell if one is within that margin. Signs are counted likewise. A percentage is null where the mean size is within the margin. Agreement between methods doesn't show that they're right.", "quantities": [{"quantity": "the threshold at 0 K of dissociative attachment, with the electron on what is lost, in eV", "methods_and_checks": ["A threshold is the least energy that an electron has to bring for the parts at rest, with no barrier or resonance calculated, and a negative one means that the step gives out energy. Single points in PySCF, in a triple-zeta basis with diffuse functions (quadruple zeta for CCSD(T)), on ωB97X-D3(BJ) structures, with a shared spin–orbit shift and, unless the value is vertical, zero-point energy. A member may never have been made. Each ion has the lowest form that any start reached. Other isomers weren't searched for, and may lie lower. Thresholds of attachment aren't checked against measurements."], "members": [{"member": "e⁻ + SiH2(NHtBu) → SiH2 + NHtBu⁻ (X = H)", "ωB97M-V": 2.38, "PBE0-D3(BJ)": 2.73, "r²SCAN-D4": 2.74, "B2GP-PLYP-D3(BJ)": 2.58, "CCSD(T)": 2.39}, {"member": "e⁻ + SiMe2(NHtBu) → SiMe2 + NHtBu⁻ (X = Me)", "ωB97M-V": 2.32, "PBE0-D3(BJ)": 2.65, "r²SCAN-D4": 2.65, "B2GP-PLYP-D3(BJ)": 2.51, "CCSD(T)": 2.36}, {"member": "e⁻ + SiF2(NHtBu) → SiF2 + NHtBu⁻ (X = F)", "ωB97M-V": 1.42, "PBE0-D3(BJ)": 1.82, "r²SCAN-D4": 1.86, "B2GP-PLYP-D3(BJ)": 1.66, "CCSD(T)": 1.51}, {"member": "e⁻ + SiCl2(NHtBu) → SiCl2 + NHtBu⁻ (X = Cl)", "ωB97M-V": 1.68, "PBE0-D3(BJ)": 2.03, "r²SCAN-D4": 2.01, "B2GP-PLYP-D3(BJ)": 1.9, "CCSD(T)": 1.74}], "agreement": {"margin": 0.05, "all methods": {"on_each_member's_sign": {"agree": 4, "disagree": 0}, "on_each_pair's_order": {"agree": 5, "disagree": 0, "too_close_to_tell": 1}}, "PBE0-D3(BJ) against ωB97M-V": {"on_each_member's_sign": {"agree": 4, "disagree": 0}, "on_each_pair's_order": {"agree": 6, "disagree": 0}, "mean_difference": 0.358, "mean_absolute_difference_as_percent_of_the_mean_size": 18.3, "mean_absolute_difference_in_changes_between_members_as_percent_of_their_mean_size": 6.0}, "r²SCAN-D4 against ωB97M-V": {"on_each_member's_sign": {"agree": 4, "disagree": 0}, "on_each_pair's_order": {"agree": 6, "disagree": 0}, "mean_difference": 0.365, "mean_absolute_difference_as_percent_of_the_mean_size": 18.7, "mean_absolute_difference_in_changes_between_members_as_percent_of_their_mean_size": 10.2}, "B2GP-PLYP-D3(BJ) against ωB97M-V": {"on_each_member's_sign": {"agree": 4, "disagree": 0}, "on_each_pair's_order": {"agree": 6, "disagree": 0}, "mean_difference": 0.213, "mean_absolute_difference_as_percent_of_the_mean_size": 10.9, "mean_absolute_difference_in_changes_between_members_as_percent_of_their_mean_size": 4.8}, "CCSD(T) against ωB97M-V": {"on_each_member's_sign": {"agree": 4, "disagree": 0}, "on_each_pair's_order": {"agree": 5, "disagree": 0, "too_close_to_tell": 1}, "mean_difference": 0.05, "mean_absolute_difference_as_percent_of_the_mean_size": 2.6, "mean_absolute_difference_in_changes_between_members_as_percent_of_their_mean_size": 7.4}}}, {"quantity": "the threshold at 0 K of dissociative ionisation, in eV", "methods_and_checks": ["A threshold is the least energy that an electron has to bring for the parts at rest, with no barrier or resonance calculated, and a negative one means that the step gives out energy. Single points in PySCF, in a triple-zeta basis with diffuse functions (quadruple zeta for CCSD(T)), on ωB97X-D3(BJ) structures, with a shared spin–orbit shift and, unless the value is vertical, zero-point energy. A member may never have been made. Each ion has the lowest form that any start reached. Other isomers weren't searched for, and may lie lower. The check that follows covers only the members that are marked as within it. On 16 measured thresholds of dissociative ionisation (of halomethanes, three hydrides and three carbonyls), ωB97M-V is off by a mean of 0.25 eV (2.1%), which passes the limit of 3% that was set beforehand, as do its trends."], "members": [{"member": "e⁻ + SiH2(NHtBu) → SiH2⁺ + NHtBu + 2 e⁻ (X = H)", "ωB97M-V": 12.16, "PBE0-D3(BJ)": 12.27, "r²SCAN-D4": 12.25, "B2GP-PLYP-D3(BJ)": 12.2, "CCSD(T)": 12.31}, {"member": "e⁻ + SiMe2(NHtBu) → SiMe2⁺ + NHtBu + 2 e⁻ (X = Me)", "ωB97M-V": 10.8, "PBE0-D3(BJ)": 10.82, "r²SCAN-D4": 10.76, "B2GP-PLYP-D3(BJ)": 10.87, "CCSD(T)": 11.02}, {"member": "e⁻ + SiF2(NHtBu) → SiF2⁺ + NHtBu + 2 e⁻ (X = F)", "ωB97M-V": 12.95, "PBE0-D3(BJ)": 13.04, "r²SCAN-D4": 12.93, "B2GP-PLYP-D3(BJ)": 13.03, "CCSD(T)": 13.09}, {"member": "e⁻ + SiCl2(NHtBu) → SiCl2⁺ + NHtBu + 2 e⁻ (X = Cl)", "ωB97M-V": 12.04, "PBE0-D3(BJ)": 12.09, "r²SCAN-D4": 11.97, "B2GP-PLYP-D3(BJ)": 12.12, "CCSD(T)": 12.18}], "agreement": {"margin": 0.05, "all methods": {"on_each_member's_sign": {"agree": 4, "disagree": 0}, "on_each_pair's_order": {"agree": 6, "disagree": 0}}, "PBE0-D3(BJ) against ωB97M-V": {"on_each_member's_sign": {"agree": 4, "disagree": 0}, "on_each_pair's_order": {"agree": 6, "disagree": 0}, "mean_difference": 0.0675, "mean_absolute_difference_as_percent_of_the_mean_size": 0.6, "mean_absolute_difference_in_changes_between_members_as_percent_of_their_mean_size": 4.7}, "r²SCAN-D4 against ωB97M-V": {"on_each_member's_sign": {"agree": 4, "disagree": 0}, "on_each_pair's_order": {"agree": 6, "disagree": 0}, "mean_difference": -0.01, "mean_absolute_difference_as_percent_of_the_mean_size": 0.5, "mean_absolute_difference_in_changes_between_members_as_percent_of_their_mean_size": 7.6}, "B2GP-PLYP-D3(BJ) against ωB97M-V": {"on_each_member's_sign": {"agree": 4, "disagree": 0}, "on_each_pair's_order": {"agree": 6, "disagree": 0}, "mean_difference": 0.0675, "mean_absolute_difference_as_percent_of_the_mean_size": 0.6, "mean_absolute_difference_in_changes_between_members_as_percent_of_their_mean_size": 2.0}, "CCSD(T) against ωB97M-V": {"on_each_member's_sign": {"agree": 4, "disagree": 0}, "on_each_pair's_order": {"agree": 6, "disagree": 0}, "mean_difference": 0.163, "mean_absolute_difference_as_percent_of_the_mean_size": 1.4, "mean_absolute_difference_in_changes_between_members_as_percent_of_their_mean_size": 3.8}}}, {"quantity": "the threshold at 0 K of dissociative attachment, with the electron on what remains, in eV", "methods_and_checks": ["A threshold is the least energy that an electron has to bring for the parts at rest, with no barrier or resonance calculated, and a negative one means that the step gives out energy. Single points in PySCF, in a triple-zeta basis with diffuse functions (quadruple zeta for CCSD(T)), on ωB97X-D3(BJ) structures, with a shared spin–orbit shift and, unless the value is vertical, zero-point energy. A member may never have been made. Each ion has the lowest form that any start reached. Other isomers weren't searched for, and may lie lower. Thresholds of attachment aren't checked against measurements."], "members": [{"member": "e⁻ + SiH2(NHtBu) → SiH2⁻ + NHtBu (X = H)", "ωB97M-V": 2.14, "PBE0-D3(BJ)": 2.1, "r²SCAN-D4": 2.0, "B2GP-PLYP-D3(BJ)": 2.28, "CCSD(T)": 2.14}, {"member": "e⁻ + SiMe2(NHtBu) → SiMe2⁻ + NHtBu (X = Me)", "ωB97M-V": 2.73, "PBE0-D3(BJ)": 2.71, "r²SCAN-D4": 2.62, "B2GP-PLYP-D3(BJ)": 2.82, "CCSD(T)": 2.72}, {"member": "e⁻ + SiF2(NHtBu) → SiF2⁻ + NHtBu (X = F)", "ωB97M-V": 1.95, "PBE0-D3(BJ)": 1.98, "r²SCAN-D4": 1.99, "B2GP-PLYP-D3(BJ)": 2.12, "CCSD(T)": 2.07}, {"member": "e⁻ + SiCl2(NHtBu) → SiCl2⁻ + NHtBu (X = Cl)", "ωB97M-V": 1.34, "PBE0-D3(BJ)": 1.33, "r²SCAN-D4": 1.3, "B2GP-PLYP-D3(BJ)": 1.45, "CCSD(T)": 1.39}], "agreement": {"margin": 0.05, "all methods": {"on_each_member's_sign": {"agree": 4, "disagree": 0}, "on_each_pair's_order": {"agree": 5, "disagree": 0, "too_close_to_tell": 1}}, "PBE0-D3(BJ) against ωB97M-V": {"on_each_member's_sign": {"agree": 4, "disagree": 0}, "on_each_pair's_order": {"agree": 6, "disagree": 0}, "mean_difference": -0.01, "mean_absolute_difference_as_percent_of_the_mean_size": 1.2, "mean_absolute_difference_in_changes_between_members_as_percent_of_their_mean_size": 5.0}, "r²SCAN-D4 against ωB97M-V": {"on_each_member's_sign": {"agree": 4, "disagree": 0}, "on_each_pair's_order": {"agree": 5, "disagree": 0, "too_close_to_tell": 1}, "mean_difference": -0.0625, "mean_absolute_difference_as_percent_of_the_mean_size": 4.0, "mean_absolute_difference_in_changes_between_members_as_percent_of_their_mean_size": 14.0}, "B2GP-PLYP-D3(BJ) against ωB97M-V": {"on_each_member's_sign": {"agree": 4, "disagree": 0}, "on_each_pair's_order": {"agree": 6, "disagree": 0}, "mean_difference": 0.127, "mean_absolute_difference_as_percent_of_the_mean_size": 6.2, "mean_absolute_difference_in_changes_between_members_as_percent_of_their_mean_size": 6.2}, "CCSD(T) against ωB97M-V": {"on_each_member's_sign": {"agree": 4, "disagree": 0}, "on_each_pair's_order": {"agree": 6, "disagree": 0}, "mean_difference": 0.04, "mean_absolute_difference_as_percent_of_the_mean_size": 2.2, "mean_absolute_difference_in_changes_between_members_as_percent_of_their_mean_size": 10.1}}}]}